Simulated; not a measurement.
{"formula": "V6RhSi", "space_group": "Pm-3", "property": "plasma frequency and Fermi velocity", "method": {"name": "r²SCAN", "program": "The DFT code and BoltzTraP2 26.3.1", "known_error": "In our tests on 28 metals, its plasma frequencies missed the measured ones by 13% in the median and were mostly too high, most of all in the magnets Fe and FeSn, at 1.7 and 2.6 times the measured."}, "notes": ["BoltzTraP2 interpolated the bands from 295 irreducible k-points. The sums over the Fermi surface are at 300 K, without spin–orbit coupling. The plasma frequency is Drude's, unscreened. All electrons are taken to have one mean free path λ, which isn't calculated. Correlations that make electrons heavier are left out."], "structure": {"cell": {"a": 4.713}, "sites": [["V", "6f", 0.2517, 0, 0.5], ["Rh", "1a", 0, 0, 0], ["Si", "1b", 0.5, 0.5, 0.5]], "relaxed_in": "r²SCAN", "starting_structure": "a calculated one, made by putting other elements into a structure from the Materials Project or the Crystallography Open Database and relaxing it with the learned potential PET-OMat"}, "values": {"plasma_frequency_eV": 3.03, "rms_fermi_velocity_1e5_m_per_s": 1.97, "resistivity_times_mean_free_path_1e-16_ohm_m2": 11.9}, "ground_state": {"method": "r²SCAN", "program": "dft", "energy_above_hull_meV_per_atom": 23, "magnetic_order": "none"}, "notes_on_the_results": {"notes": ["On their own k-mesh, these sums have 1.19 states per eV and atom at the Fermi level."]}, "run_times": {"this_property": ["r²SCAN single point with band energies, 2 runs (8 atoms, 432 k-points): 8 s (bands at 48 k-points) and 11 s (bands at 121 k-points) on 4 vCPUs (AMD EPYC).", "r²SCAN single point with band energies, 3 runs (8 atoms, 432 k-points): from 7 s (bands at 295 k-points) to 11 s (bands at 320 k-points) on 16 vCPUs (AMD EPYC), summing to 28 s.", "BoltzTraP2, band interpolation and Boltzmann transport, 3 runs (8 atoms, 6 bands): from 4 s (48 irreducible k-points) to 4 s (295 irreducible k-points) on 4 vCPUs (AMD EPYC), summing to 12 s.", "Together these used 9.5 vCPU-minutes."]}}